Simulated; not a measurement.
{"formula": "Cs2SiSe3", "space_group": "C2/m", "property": "band gap under pressure", "method": {"name": "r²SCAN+rVV10, from cells of slightly less and more volume with the shape and atoms relaxed, at 0 K", "program": "dft", "known_error": "In our tests of r²SCAN on nine mostly stiff crystals without moments, the gap's dE/d ln V was on average 1.0 eV from the measured one and its dE/dP 7 meV per GPa, though a soft crystal's error per GPa can be many times that."}, "notes": ["The remaining notes are on the crystal's structure and ground state.", "The gap in r²SCAN+rVV10 is typically 20 to 30% too narrow, by our tests."], "caution": "Some of these results are doubtful; see the notes after them.", "values": {"gap_slope_with_pressure_meV_per_GPa": 33.3, "gap_slope_with_log_volume_eV": -0.52, "least_direct_gap_slope_with_log_volume_eV": -0.94, "hydrostatic_bulk_modulus_GPa": 15.7}, "structure": {"cell": {"a": 13.979, "b": 7.361, "c": 10.169, "beta": 123.95}, "sites": [["Cs", "4i", 0.0825, 0, 0.36], ["Cs", "4i", 0.2978, 0, 0.1821], ["Si", "4i", 0.387, 0, 0.822], ["Se", "4g", 0, 0.2654, 0], ["Se", "4i", 0.2118, 0, 0.776], ["Se", "4i", 0.3937, 0, 0.6092]], "relaxed_in": "r²SCAN+rVV10", "starting_structure": "a calculated one, made by putting other elements into a structure from the Materials Project or the Crystallography Open Database and relaxing it with the learned potential PET-OMat"}, "ground_state": {"method": "r²SCAN+rVV10", "program": "dft", "energy_above_hull_meV_per_atom": 0, "band_gap_eV": 2.59, "magnetic_order": "none"}, "notes_on_the_results": {"notes": ["With 2% less and more volume (steps of 0.02 in ln V), and the shape and atoms relaxed, the pressure changes by +0.33 and −0.30 GPa, which is a bulk modulus of 15.7 GPa. Each 1% of volume changes a by 0.49%, b by 0.31% and c by 0.44%, and the angles too.", "The r²SCAN+rVV10 gap changes by +11 meV when squeezed and by −10 meV when stretched, so dE/d ln V is −0.52 eV and dE/dP is 33.3 meV per GPa.", "The least direct gap changes by +20 meV when squeezed and by −18 meV when stretched, so its dE/d ln V is −0.94 eV and its dE/dP is 59.8 meV per GPa.", "A slope of under 1 eV in the volume is within the method's error, so even its sign is unsure."]}, "run_times": {"this_property": ["r²SCAN+rVV10 relaxation in a fixed cell, 9 runs (12 atoms, 100 k-points): from 19 s (1 step) to 40 s (5 steps) on 16 vCPUs (Intel Xeon), summing to 4.4 min.", "r²SCAN+rVV10 single point with band energies, 3 runs (12 atoms): from 8 s (30 k-points, bands at 35 k-points) to 20 s (3×3×3 k-mesh, bands at 50 k-points) on 16 vCPUs (Intel Xeon), summing to 38 s.", "Together these used 80 vCPU-minutes."]}}